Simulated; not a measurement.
{"formula": "Rb3PaPu3S8", "space_group": "R-3m", "property": "effective masses", "method": {"name": "r²SCAN+rVV10 without spin–orbit coupling or phonons, as the bare bands' conductivity masses, averaged over each edge's carriers at 300 K", "program": "The DFT code and BoltzTraP2 26.3.1"}, "notes": ["A carrier's mass is the harmonic mean over directions.", "The distance to the next band is the least at one k-point, among the states within 0.1 eV of the edge.", "A density-of-states mass is that of one band with both spins which would hold as many carriers.", "The moments are held in their order, which a real crystal may have lost at 300 K. Another order, even of nearly the same energy, can halve or double a heavy mass.", "Values are capped at 50 mₑ. A heavier mass is only rough, and the interpolation's noise can make it far too light.", "In reality an actinide's 5f bands are much changed by spin–orbit coupling and by correlation, which are left out, so the figures for any edge that is made of them are only a rough guide.", "Coordinates of k are in the reciprocal axes of the conventional cell.", "The remaining notes are on the crystal's structure and ground state.", "Few compounds of Pa have been made, so a missing competing phase is likelier than usual.", "A partly filled 5f shell has several states in r²SCAN, and a calculation can end in one that is up to 0.1 eV per atom above the lowest, with another gap and another ranking of the magnetic orders.", "The ground state's moments on protactinium and plutonium are the spins alone, without the orbital moments that spin–orbit coupling brings. The real moments on protactinium and plutonium, and their order, may be quite different, or they may vanish.", "r²SCAN puts the filled 5f levels of protactinium and plutonium too high and the empty ones too low, so the real gap may be much wider than r²SCAN's.", "r²SCAN+rVV10 can choose the wrong magnetic order, or give one to a crystal that really has none."], "caution": "Some of these results are doubtful; see the notes after them.", "structure": {"cell": {"a": 8.244, "c": 23.019}, "sites": [["Rb", "9d", 0.5, 0, 0.5], ["Pa", "3a", 0, 0, 0], ["Pu", "9e", 0.5, 0, 0], ["S", "6c", 0, 0, 0.2692], ["S", "18h", 0.1617, 0.8383, 0.0634]], "relaxed_in": "r²SCAN+rVV10", "starting_structure": "a calculated one from the Alexandria database"}, "values": {"electron_mass_mₑ": "over 50", "electron_masses_by_direction_mₑ": {"in the ab plane": 38, "along c": "over 50"}, "electron_density_of_states_mass_mₑ": 18, "effective_density_of_conduction_states_at_300_K_per_cm3": 1.9e+21, "conduction_bottom_at": "zone-boundary point k = (0.5, 0, 0.5)", "distance_to_the_next_conduction_band_of_its_spin_eV": 0.01, "distance_to_the_conduction_bottom_of_the_other_spin_eV": 0.83, "hole_mass_mₑ": 22, "hole_masses_by_direction_mₑ": {"in the ab plane": 17, "along c": 46}, "hole_density_of_states_mass_mₑ": 5.5, "effective_density_of_valence_states_at_300_K_per_cm3": 3.2e+20, "valence_top_at": "Γ", "distance_to_the_next_valence_band_of_its_spin_eV": 0.58, "distance_to_the_valence_top_of_the_other_spin_eV": 2.45}, "ground_state": {"method": "r²SCAN+rVV10", "program": "dft", "energy_above_hull_meV_per_atom": 9, "magnetic_order": "ferromagnetic", "kind_of_order_is_decided_in_this_method": false}, "notes_on_the_results": {"notes": ["Electrons, whose edge lies at the zone-boundary point k = (0.5, 0, 0.5): 37.8 mₑ in the ab plane and 500 along c, with a harmonic mean of 55. Their density-of-states mass, that of one band with both spins which would hold as many carriers as all their valleys do, is 18.1 mₑ. At the edge's own wavevector, the next band of its spin lies 0.03 eV higher. Among the states within 0.1 eV of the edge, that vertical distance falls to about 0.01 eV. The other spin's edge lies about 0.83 eV higher.", "HSE06 puts the conduction bottom at Γ, so the electrons' masses may differ from these.", "The gap of these bands, 0.21 eV, is well under HSE06's, 1.62, so their edges may be other states than the real ones, or have other shapes.", "The remaining notes are on the crystal's structure and ground state.", "The magnetic order is undecided, since the lowest states are too close to rank with confidence."], "on_the_method": {"known_error": "We have no test on magnets or on bands as narrow as its electrons' and holes', whose masses depend strongly on the functional, and whose real carriers often hop as small polarons."}}, "run_times": {"this_property": ["r²SCAN+rVV10 single point with band energies, 5 runs (15 atoms, 98 k-points, spin-polarised): from 33 s (bands at 19 k-points) to 2.5 min (bands at 320 k-points) on 16 vCPUs, summing to 6.9 min.", "BoltzTraP2, band interpolation and Boltzmann transport (15 atoms, 8 bands, 116 irreducible k-points): 4 s on 4 vCPUs (AMD EPYC).", "Together these used 1.9 vCPU-hours."]}}